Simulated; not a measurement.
{"formula": "HgAsP", "space_group": "Cm", "property": "one free layer's structure and bands, and the energy to peel it off the crystal", "method": {"name": "r²SCAN+rVV10, with HSE06 for the gap that is marked so", "program": "dft", "known_error": "In our tests its exfoliation energies lay within the wide scatter of measurements for three crystals and 35% under the one measurement for a fourth, the gaps of 11 monolayers were on average a fifth narrower than tunnelling spectra give on a substrate (which itself narrows them), and the ionisation energies of three dichalcogenides were within 0.15 eV of the usual values on a substrate, so that with the narrow gaps their affinities came out 0.4 to 0.6 eV too large, while wide-gap BN's ionisation energy was 1.5 eV too small. Those tests were all without HSE06."}, "notes": ["Energies are for each Å² that the layer has in the crystal.", "A layer's two faces differ, and the crystal's layers all point one way, so the free layer's energy includes that of the field across it, which the crystal lacks.", "Here k is in the reciprocal vectors of the layer's cell.", "The layer is polar, so its ionisation energies and affinities are for its lower face and then its upper one, by the heights in its structure.", "The layer's other figures leave out spin–orbit coupling.", "The layer was relaxed with about 14 Å of vacuum between its images, keeping its symmetry, and wasn't tested for distortions or unstable vibrations. Its cell is converged to about 0.3% by its stress, with any steps made between relaxations in fixed cells.", "The space group and the ground state are the bulk crystal's, as are the sizes of the errors in the later notes, though their warnings about the method hold for the layer too."], "caution": "Some of these results are doubtful; see the notes after them.", "values": {"exfoliation_energy_meV_per_Å2": 34.8, "exfoliation_energy_meV_per_atom": 224, "layer_band_gap_eV": 0.58, "layer_gap_is_direct": false, "layer_least_direct_gap_eV": 1.79, "layer_valence_top_at": "a point near k = (0.19, 0.41)", "layer_conduction_bottom_at": "a point near k = (0.43, −0.21)", "layer_band_gap_hse06_eV": 0.84, "layer_band_gap_with_spin_orbit_eV": 0.57, "layer_ionisation_energy_eV": [4.78, 5.06], "layer_electron_affinity_eV": [4.19, 4.48], "layer_step_in_vacuum_level_eV": 0.28, "layer_magnetic_order": "none", "layer_thickness_between_outermost_nuclei_Å": 1.52, "layer_strain_when_freed_percent": {"least": -4.9, "greatest": -0.6}, "layer_spacing_in_the_crystal_Å": 3.53, "shortest_contact_between_layers_Å": 3.32}, "structure": {"free_layer": {"layer_group_in_its_standard_setting": "cm11", "cell": {"a": 3.422, "b": 5.615, "gamma": 107.74}, "columns": ["element", "x", "y", "height_Å"], "atoms": [["Hg", 0.0007, 0.0014, 0.034], ["As", 0.2283, 0.4567, -0.761], ["P", 0.7804, 0.5608, 0.761]], "relaxed_in": "r²SCAN+rVV10"}, "bulk_crystal": {"cell": {"a": 8.132, "b": 3.441, "c": 5.045, "beta": 104.61}, "sites": [["Hg", "2a", 0, 0, 0], ["As", "2a", 0.284, 0, 0.3745], ["P", "2a", 0.7225, 0, 0.6475]], "relaxed_in": "r²SCAN+rVV10", "starting_structure": "a calculated one from the Alexandria database"}}, "ground_state": {"method": "r²SCAN+rVV10", "program": "dft", "energy_above_hull_meV_per_atom": 41, "magnetic_order": "none"}, "notes_on_the_results": {"notes": ["Those differ slightly, which adds to the error of any difference between the runs, and can by itself fail a check.", "Where the edges lie is less sure than the gap, since other valleys may come close.", "In HSE06, by the DFT code, at the same positions and without spin–orbit coupling or a dipole correction, the layer's gap is 0.84 eV, indirect by 1.34 eV. The crystal's gap in HSE06 is zero.", "In the DFT code's r²SCAN+rVV10, with no dipole correction, the layer's gap is 0.57 eV with spin–orbit coupling and 0.58 eV without.", "The shortest contact between the crystal's layers is Hg–P, which may be partly a chemical bond, unlike those in the van der Waals crystals of our tests."]}, "run_times": {"this_property": ["r²SCAN+rVV10 single point, 11 runs (3 atoms): from 15 s (256 k-points, spin-polarised, cell with vacuum) to 37 s (4,864 k-points) on 16 vCPUs (AMD EPYC), summing to 5.1 min.", "r²SCAN+rVV10 single point, 3 runs (3 atoms, cell with vacuum): from 9 s (48 k-points) to 26 s (256 k-points) on 4 vCPUs (AMD EPYC), summing to 47 s.", "r²SCAN+rVV10 relaxation in a fixed cell, 6 runs (3 atoms, 256 k-points, cell with vacuum): from 12 s (4 steps) to 14 s (5 steps) on 16 vCPUs (AMD EPYC), summing to 79 s.", "r²SCAN+rVV10 single point with band energies, 6 runs (3 atoms, cell with vacuum): from 13 s (81 k-points, bands at 15 k-points) to 38 s (80 k-points, bands at 127 k-points) on 4 vCPUs (AMD EPYC), summing to 2.2 min.", "HSE06 single point with band energies (3 atoms, 54 k-points, bands at 4 k-points): 14 s on 16 vCPUs (AMD EPYC).", "HSE06 single point with band energies (3 atoms, 240 k-points, bands at 6 k-points): 75 s on 16 vCPUs (AMD EPYC).", "r²SCAN+rVV10+SOC single point with band energies (3 atoms, 48 k-points, bands at 13 k-points, cell with vacuum): 8 s on 16 vCPUs (AMD EPYC).", "Together these used 2.3 vCPU-hours."]}}